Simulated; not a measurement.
{"formula": "K3Ba2UTe6", "space_group": "C2/m", "property": "orbital make-up of the electronic states", "method": {"name": "r²SCAN+rVV10, with Löwdin's projections of the states", "program": "our DFT code", "known_error": "In our tests on 61 crystals, our DFT code and VASP agreed within 0.05 eV on a centre and 1 point on a share nine times in ten, but another choice of orbitals often changes a share by 10 to 60% of itself, and typically moves a centre by 0.1 eV, or by 0.3 for an early metal's d and 0.7 for a metal's p."}, "notes": ["Our DFT code projects the states on free atoms' orbitals, made orthogonal by Löwdin's method, and our own script averages over energy, so counts and shares are approximate.", "A shell's centre is the mean energy of the middle 80% of its filled states, over all its element's atoms, and its marks are the means around their 10% and 90% points. Its count includes its share of the bonds, so a formally empty shell has one too.", "Energies are from the valence-band top, and states are counted down to −12 eV, or −17 for K 3p, Ba 5p, U 6d, Te 5s and Te 5p. A shell may have gaps between its marks, so its centre is a mean and needn't be a level. Weight in a distant band can pull a mark far out, and the centre too.", "In reality the 5f states of U are much changed by spin–orbit coupling and by correlation, which are left out, so their figures are only a rough guide.", "The shares of the highest filled and the lowest empty state are means over any states that are degenerate with them. Those within 0.3 eV can differ, since a flatter band nearby can outweigh that state.", "The rest of the states lies in shells that aren't named, such as most elements' outer s, or in no orbital, as between the atoms. Most metals' empty p shells aren't projected on, so their neighbours' counts and shares take in part of that weight.", "The empty d shell of Ba is projected on for the shares, and not for the counts.", "The d shells of Ba and U are wide enough to take in part of the neighbours' states, so their weight in the filled states can be too high.", "These states are calculated without spin–orbit coupling, which would split Ba 5p and Te 5p.", "The remaining notes are on the crystal's structure and ground state.", "A partly filled 5f shell has several states in r²SCAN, and a calculation can end in one that is up to 0.1 eV per atom above the lowest, with another gap and another ranking of the magnetic orders.", "The ground state's moments on uranium are the spins alone, without the orbital moments that spin–orbit coupling brings. The real moments on uranium, and their order, may be quite different, or they may vanish.", "With moments on an open 5f shell, the gap in r²SCAN+rVV10 was typically one to two thirds of HSE06's in our tests, both without spin–orbit coupling, which may narrow them.", "r²SCAN+rVV10 can choose the wrong magnetic order, or give one to a crystal that really has none."], "structure": {"cell": {"a": 8.375, "b": 14.465, "c": 8.453, "beta": 109.53}, "sites": [["K", "2a", 0, 0, 0], ["K", "4g", 0, 0.3243, 0], ["Ba", "4h", 0, 0.1655, 0.5], ["U", "2d", 0, 0.5, 0.5], ["Te", "4i", 0.2837, 0, 0.7227], ["Te", "8j", 0.2216, 0.3521, 0.7221]], "relaxed_in": "r²SCAN+rVV10", "starting_structure": "a calculated one from the Alexandria database"}, "values": {"filled_shells": {"K 3p": {"electrons_per_atom": 6.0, "centre_eV": -13.42, "lower_mark_eV": -13.5, "upper_mark_eV": -13.4}, "Ba 5p": {"electrons_per_atom": 6.0, "centre_eV": -12.52, "lower_mark_eV": -12.6, "upper_mark_eV": -11.9}, "U 6d": {"electrons_per_atom": 2.6, "centre_eV": null, "lower_mark_eV": null, "upper_mark_eV": -1.3}, "U 5f": {"electrons_per_atom": 2.9, "centre_eV": -0.55, "lower_mark_eV": -1.0, "upper_mark_eV": -0.3}, "Te 5s": {"electrons_per_atom": 1.8, "centre_eV": -9.49, "lower_mark_eV": -10.0, "upper_mark_eV": -9.3}, "Te 5p": {"electrons_per_atom": 4.9, "centre_eV": -1.07, "lower_mark_eV": -2.0, "upper_mark_eV": -0.3}}, "shares_within_0.3_eV_of_the_valence_band_top_percent": {"Te 5p": 89, "U 5f": 4, "Ba 5d": 3, "the rest": 3}, "shares_within_0.3_eV_of_the_conduction_band_bottom_percent": {"U 5f": 61, "Te 5p": 31, "Ba 5d": 3, "Te 5s": 1, "the rest": 3}, "shares_of_the_highest_filled_state_percent": {"Te 5p": 96, "Ba 5d": 1, "the rest": 3}, "shares_of_the_lowest_empty_state_percent": {"U 5f": 67, "Te 5p": 22, "Ba 5d": 5, "Te 5s": 1, "the rest": 4}}, "ground_state": {"method": "r²SCAN+rVV10", "program": "our DFT code", "energy_above_hull_meV_per_atom": 13, "magnetic_order": "antiferromagnetic"}, "notes_on_the_results": {"notes": ["Part of U 6d lies far down, among the s bands, which pull its lower mark down to −9.5 eV, and can pull its centre too, which comes out at −2.60 eV, so neither is given as a value.", "The highest energy at which K 3p holds most of the states is −13.36 eV, and the next band begins 0.70 eV above that. The highest energy at which Ba 5p holds most of the states is −12.36 eV, and the next band begins 2.20 eV above that."]}, "run_times": {"this_property": ["Our DFT code, r²SCAN+rVV10 single point with density of states, 2 runs (24 atoms, 36 k-points, 252-point k-mesh for the density of states, spin-polarised): 7.3 to 8.0 min each on 16 vCPUs (Intel Xeon).", "Of these, the runs added for the analysis of the shells (methods run: r²SCAN+rVV10) used 1.9 vCPU-hours.", "Of these, the runs added for the analysis of the band edges (methods run: r²SCAN+rVV10) used 2.1 vCPU-hours.", "A calculation may also rest on runs that weren't added for it."]}}